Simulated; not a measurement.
{"formula": "KBiO3", "space_group": "Pn-3", "property": "core-level binding energy in X-ray photoemission", "of": {"line": "K 2p3/2"}, "method": {"name": "HSE06 without the valence electrons' spin–orbit coupling, with a core electron taken out of one atom in a supercell of 60 atoms, and the valence electrons relaxed (ΔSCF)", "program": "dft", "known_error": "In our tests without moments, this calculation in HSE06 missed 25 measured lines of B to Ti by 0.45 eV on average, mostly on the low side."}, "notes": ["The hole leaves the supercell charged. The DFT code adds 0.49 eV for its periodic images, with the electrons' permittivity of 4.1 that it gives in r²SCAN.", "Counted from the valence band's top, an energy tells as much of that top as of the atom's charge, and a spectrum that is counted from the Fermi level would lie higher.", "The sites of K are numbered as the structure lists them, and a value without a site is the mean over its atoms.", "The energies are the calculation's own, with no measured line to set their scale. In the supercell, the DFT code's search for a lower state of the electrons was off. Satellites, vibrations and surfaces are left out.", "The remaining notes are on the crystal's structure and ground state.", "A real form can lie above another if it is made at high pressure or temperature. DFT can also misrank two forms, as r²SCAN puts rutile above anatase, and hcp Co above bcc.", "The gap in r²SCAN is typically 20 to 30% too narrow, by our tests."], "caution": "The crystal's structure or ground state is in some doubt; see the notes after the results.", "structure": {"origin_choice": 2, "cell": {"a": 10.038}, "sites": [["K", "4b", 0, 0, 0], ["K", "8e", 0.4058, 0.4058, 0.4058], ["Bi", "12g", 0.09, 0.75, 0.25], ["O", "12f", 0.6103, 0.25, 0.25], ["O", "24h", 0.0375, 0.086, 0.747]], "relaxed_in": "r²SCAN", "starting_structure": "a calculated one from the Materials Project"}, "values": {"binding_energy_from_the_valence_band_top_eV": 289.23, "binding_energy_from_the_valence_band_top_by_site_eV": {"K1": 288.58, "K2": 289.56}, "counted_from": "the valence band's top"}, "ground_state": {"method": "r²SCAN", "program": "dft", "energy_above_hull_meV_per_atom": 6, "magnetic_order": "none"}, "notes_on_the_results": {"notes": ["The same calculation in plain r²SCAN gives a mean of 292.69 eV. Part of that difference is the core's own, and alike in all of the element's crystals.", "The remaining notes are on the crystal's structure and ground state.", "The crystal lies 6 meV per atom above another structure of this formula, one built by analogy with a form of KSbO₃, in space group R-3."]}, "run_times": {"this_property": ["HSE06 single point (60 atoms, 2×2×2 k-mesh): 78 s on 16 vCPUs (Intel Xeon).", "r²SCAN DFPT permittivity and Born charges with their ground state (60 atoms, 32 k-points, further k-points of its own for the field's response): 5.3 min on 16 vCPUs (AMD EPYC).", "pydefect, image-charge correction: 1 s on 4 vCPUs (Intel Xeon).", "HSE06 ΔSCF core-level binding energy from a ground state and a spin-polarised core-hole run, 2 runs (60 atoms, 2×2×2 k-mesh): 18 to 23 min each on 32 vCPUs (Intel Xeon).", "r²SCAN single point (60 atoms, 2×2×2 k-mesh): 28 s on 4 vCPUs (Intel Xeon).", "r²SCAN ΔSCF core-level binding energy from a ground state and a spin-polarised core-hole run, 2 runs (60 atoms, 2×2×2 k-mesh): 64 to 67 s each on 16 vCPUs (Intel Xeon).", "Together these used 24 vCPU-hours."]}}